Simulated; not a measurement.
{"series": "The resistance that guests add to the Σ5 (210)[001] symmetric tilt boundary of Cu (fcc)", "what_changes": "the guest", "about": "These values are gathered from the members' own records, and the series may have further members that aren't given here. A pair of members is compared in the methods that have both. The methods disagree on it if two put it in opposite orders, each by more than any stated margin, and it's otherwise too close to tell if one is within that margin. Signs are counted likewise. A percentage is null where the mean size is within the margin. Agreement between methods doesn't show that they're right.", "quantities": [{"quantity": "the added specific resistance at 1.17 guests per nm², in fΩ m²", "methods_and_checks": [{"for": ["Ag", "Al", "B", "C", "Cl", "F", "H", "Mg", "N", "Ni", "O", "P", "S", "Sc", "Si", "Ta", "Ti", "W", "Zn"], "about": "Landauer transmission from plane-wave DFT, in r²SCAN, PBEsol and LAK (the meta-GGA of Lebeda, Aschebrock and Kümmel), across one flat, ordered boundary that r²SCAN relaxed from potentials' proposals. The resistance leaves out the perfect crystals' ballistic one. We found no usable measurement of what a known amount of an impurity adds to a boundary's resistance. On elemental metals' clean boundaries this method missed its lab check, as in earlier studies, since real polycrystals resisted up to several times as much. The guests are an ordered array, relaxed from the lowest site that a dilute search found."}, {"for": ["Co", "Mn", "Mo"], "about": "The resistance leaves out the perfect crystals' ballistic one. We found no usable measurement of what a known amount of an impurity adds to a boundary's resistance. On elemental metals' clean boundaries this method missed its lab check, as in earlier studies, since real polycrystals resisted up to several times as much. The guests are an ordered array, relaxed from the lowest site that a dilute search found."}], "members": [{"member": "Ag", "note": "The clean boundary has 0.142 fΩ m² in r²SCAN.", "r²SCAN": 0.014, "PBEsol": 0.013, "LAK": 0.016}, {"member": "Al", "note": "The clean boundary has 0.141 fΩ m² in r²SCAN. In r²SCAN and PBEsol and LAK this cell or the clean one lacks the second, refined self-consistent run, so their difference is less sure.", "r²SCAN": -0.011, "PBEsol": -0.012, "LAK": -0.009}, {"member": "B", "note": "The clean boundary has 0.141 fΩ m² in r²SCAN. In r²SCAN and PBEsol and LAK this cell or the clean one lacks the second, refined self-consistent run, so their difference is less sure.", "r²SCAN": 0.024, "PBEsol": 0.022, "LAK": 0.027}, {"member": "C", "note": "The clean boundary has 0.142 fΩ m² in r²SCAN.", "r²SCAN": 0.081, "PBEsol": 0.079, "LAK": 0.084}, {"member": "Cl", "note": "The clean boundary has 0.141 fΩ m² in r²SCAN. In r²SCAN and PBEsol and LAK this cell or the clean one lacks the second, refined self-consistent run, so their difference is less sure.", "r²SCAN": 0.176, "PBEsol": 0.173, "LAK": 0.178}, {"member": "Co", "r²SCAN": 0.019, "PBEsol": 0.115, "LDA": 0.115}, {"member": "F", "note": "The clean boundary has 0.142 fΩ m² in r²SCAN. In PBEsol and LAK this cell or the clean one lacks the second, refined self-consistent run, so their difference is less sure.", "r²SCAN": 0.113, "PBEsol": 0.109, "LAK": 0.114}, {"member": "H", "note": "The clean boundary has 0.142 fΩ m² in r²SCAN.", "r²SCAN": 0.023, "PBEsol": 0.02, "LAK": 0.026}, {"member": "Mg", "note": "The clean boundary has 0.141 fΩ m² in r²SCAN. In r²SCAN and PBEsol and LAK this cell or the clean one lacks the second, refined self-consistent run, so their difference is less sure.", "r²SCAN": 0.011, "PBEsol": 0.011, "LAK": 0.009}, {"member": "Mn", "r²SCAN": 0.031, "PBEsol": 0.05, "LDA": 0.057}, {"member": "Mo", "r²SCAN": 0.257, "PBEsol": 0.333, "LDA": 0.334}, {"member": "N", "note": "The clean boundary has 0.142 fΩ m² in r²SCAN.", "r²SCAN": 0.188, "PBEsol": 0.185, "LAK": 0.19}, {"member": "Ni", "note": "The clean boundary has 0.142 fΩ m² in r²SCAN. In r²SCAN the guest hardly binds to this boundary, if at all, so it wouldn't gather there. Its site lies 3.4 Å from the plane, inside a grain. In LAK this cell or the clean one lacks the second, refined self-consistent run, so their difference is less sure.", "r²SCAN": 0.016, "PBEsol": 0.016, "LAK": 0.016}, {"member": "O", "note": "The clean boundary has 0.142 fΩ m² in r²SCAN.", "r²SCAN": 0.127, "PBEsol": 0.126, "LAK": 0.128}, {"member": "P", "note": "The clean boundary has 0.141 fΩ m² in r²SCAN. In r²SCAN and PBEsol and LAK this cell or the clean one lacks the second, refined self-consistent run, so their difference is less sure.", "r²SCAN": 0.128, "PBEsol": 0.122, "LAK": 0.135}, {"member": "S", "note": "The clean boundary has 0.142 fΩ m² in r²SCAN. In PBEsol and LAK this cell or the clean one lacks the second, refined self-consistent run, so their difference is less sure.", "r²SCAN": 0.179, "PBEsol": 0.175, "LAK": 0.182}, {"member": "Sc", "note": "The clean boundary has 0.141 fΩ m² in r²SCAN. From its start at the searched site the grains slid by 0.4 Å, and neighbours' distances changed by up to 0.3 Å. So the boundary has changed its form, and the added resistance includes that. In r²SCAN and PBEsol and LAK this cell or the clean one lacks the second, refined self-consistent run, so their difference is less sure.", "r²SCAN": 0.084, "PBEsol": 0.086, "LAK": 0.083}, {"member": "Si", "note": "The clean boundary has 0.141 fΩ m² in r²SCAN. In r²SCAN and PBEsol and LAK this cell or the clean one lacks the second, refined self-consistent run, so their difference is less sure.", "r²SCAN": 0.048, "PBEsol": 0.043, "LAK": 0.054}, {"member": "Ta", "note": "The clean boundary has 0.141 fΩ m² in r²SCAN. In r²SCAN and PBEsol and LAK this cell or the clean one lacks the second, refined self-consistent run, so their difference is less sure.", "r²SCAN": 0.257, "PBEsol": 0.259, "LAK": 0.253}, {"member": "Ti", "note": "The clean boundary has 0.141 fΩ m² in r²SCAN. From its start at the searched site the grains slid by 0.4 Å, and neighbours' distances changed by up to 0.3 Å. So the boundary has changed its form, and the added resistance includes that. In r²SCAN and PBEsol and LAK this cell or the clean one lacks the second, refined self-consistent run, so their difference is less sure.", "r²SCAN": 0.16, "PBEsol": 0.163, "LAK": 0.157}, {"member": "W", "note": "The clean boundary has 0.141 fΩ m² in r²SCAN. In r²SCAN and PBEsol and LAK this cell or the clean one lacks the second, refined self-consistent run, so their difference is less sure.", "r²SCAN": 0.326, "PBEsol": 0.33, "LAK": 0.322}, {"member": "Zn", "note": "The clean boundary has 0.141 fΩ m² in r²SCAN. In r²SCAN and PBEsol and LAK this cell or the clean one lacks the second, refined self-consistent run, so their difference is less sure.", "r²SCAN": -0.01, "PBEsol": -0.01, "LAK": -0.01}], "agreement": {"margin": 0.0043, "PBEsol against r²SCAN": {"on_each_member's_sign": {"agree": 22, "disagree": 0}, "on_each_pair's_order": {"agree": 212, "disagree": 7, "too_close_to_tell": 12}, "mean_difference": 0.00759, "mean_absolute_difference_as_percent_of_the_mean_size": 10.4, "mean_absolute_difference_in_changes_between_members_as_percent_of_their_mean_size": 17.3}, "LAK against r²SCAN": {"on_each_member's_sign": {"agree": 19, "disagree": 0}, "on_each_pair's_order": {"agree": 164, "disagree": 0, "too_close_to_tell": 7}, "mean_difference": 0.00111, "mean_absolute_difference_as_percent_of_the_mean_size": 2.5, "mean_absolute_difference_in_changes_between_members_as_percent_of_their_mean_size": 3.2}, "LDA against r²SCAN": {"on_each_member's_sign": {"agree": 3, "disagree": 0}, "on_each_pair's_order": {"agree": 2, "disagree": 1}, "mean_difference": 0.0663, "mean_absolute_difference_as_percent_of_the_mean_size": 64.8, "mean_absolute_difference_in_changes_between_members_as_percent_of_their_mean_size": 29.4}}}, {"quantity": "the added specific resistance at 3.5 guests per nm², in fΩ m²", "methods_and_checks": [{"for": ["Ag", "Al", "B", "C", "Cl", "F", "H", "Mg", "N", "Ni", "O", "P", "S", "Si", "Ta", "Ti", "W", "Zn"], "about": "Landauer transmission from plane-wave DFT, in r²SCAN, PBEsol and LAK (the meta-GGA of Lebeda, Aschebrock and Kümmel), across one flat, ordered boundary that r²SCAN relaxed from potentials' proposals. The resistance leaves out the perfect crystals' ballistic one. We found no usable measurement of what a known amount of an impurity adds to a boundary's resistance. On elemental metals' clean boundaries this method missed its lab check, as in earlier studies, since real polycrystals resisted up to several times as much. The guests are an ordered array, relaxed from the lowest site that a dilute search found."}, {"for": ["Co", "Mn", "Mo", "Ru"], "about": "The resistance leaves out the perfect crystals' ballistic one. We found no usable measurement of what a known amount of an impurity adds to a boundary's resistance. On elemental metals' clean boundaries this method missed its lab check, as in earlier studies, since real polycrystals resisted up to several times as much. The guests are an ordered array, relaxed from the lowest site that a dilute search found."}], "members": [{"member": "Ag", "note": "The clean boundary has 0.142 fΩ m² in r²SCAN.", "r²SCAN": 0.049, "PBEsol": 0.046, "LAK": 0.053}, {"member": "Al", "note": "The clean boundary has 0.141 fΩ m² in r²SCAN. In r²SCAN and PBEsol and LAK this cell or the clean one lacks the second, refined self-consistent run, so their difference is less sure.", "r²SCAN": 0.021, "PBEsol": 0.016, "LAK": 0.029}, {"member": "B", "note": "The clean boundary has 0.141 fΩ m² in r²SCAN. In r²SCAN and PBEsol and LAK this cell or the clean one lacks the second, refined self-consistent run, so their difference is less sure.", "r²SCAN": 0.15, "PBEsol": 0.146, "LAK": 0.159}, {"member": "C", "note": "The clean boundary has 0.142 fΩ m² in r²SCAN.", "r²SCAN": 0.264, "PBEsol": 0.26, "LAK": 0.273}, {"member": "Cl", "note": "The clean boundary has 0.141 fΩ m² in r²SCAN. From its start at the searched site the grains slid by 1.0 Å, and neighbours' distances changed by up to 1.3 Å. So the boundary has changed its form, and the added resistance includes that. In r²SCAN and PBEsol and LAK this cell or the clean one lacks the second, refined self-consistent run, so their difference is less sure.", "r²SCAN": 0.636, "PBEsol": 0.596, "LAK": 0.663}, {"member": "Co", "r²SCAN": 0.067, "PBEsol": 0.238, "LDA": 0.245}, {"member": "F", "note": "The clean boundary has 0.142 fΩ m² in r²SCAN.", "r²SCAN": 0.423, "PBEsol": 0.412, "LAK": 0.428}, {"member": "H", "note": "The clean boundary has 0.142 fΩ m² in r²SCAN.", "r²SCAN": 0.082, "PBEsol": 0.071, "LAK": 0.09}, {"member": "Mg", "note": "The clean boundary has 0.141 fΩ m² in r²SCAN. In r²SCAN and PBEsol and LAK this cell or the clean one lacks the second, refined self-consistent run, so their difference is less sure.", "r²SCAN": 0.043, "PBEsol": 0.042, "LAK": 0.038}, {"member": "Mn", "r²SCAN": 0.093, "PBEsol": 0.136, "LDA": 0.151}, {"member": "Mo", "r²SCAN": 0.596, "PBEsol": 0.631, "LDA": 0.629}, {"member": "N", "note": "The clean boundary has 0.142 fΩ m² in r²SCAN. From its start at the searched site the grains slid by 0.0 Å, and neighbours' distances changed by up to 0.7 Å. So the boundary has changed its form, and the added resistance includes that.", "r²SCAN": 0.546, "PBEsol": 0.529, "LAK": 0.562}, {"member": "Ni", "note": "The clean boundary has 0.142 fΩ m² in r²SCAN. In r²SCAN the guest hardly binds to this boundary, if at all, so it wouldn't gather there. Its site lies 3.4 Å from the plane, inside a grain.", "r²SCAN": 0.05, "PBEsol": 0.049, "LAK": 0.052}, {"member": "O", "note": "The clean boundary has 0.142 fΩ m² in r²SCAN.", "r²SCAN": 0.47, "PBEsol": 0.45, "LAK": 0.477}, {"member": "P", "note": "The clean boundary has 0.141 fΩ m² in r²SCAN. From its start at the searched site the grains slid by 0.9 Å, and neighbours' distances changed by up to 0.7 Å. So the boundary has changed its form, and the added resistance includes that. In r²SCAN and PBEsol and LAK this cell or the clean one lacks the second, refined self-consistent run, so their difference is less sure.", "r²SCAN": 0.401, "PBEsol": 0.385, "LAK": 0.424}, {"member": "Ru", "r²SCAN": 0.339, "PBEsol": 0.397, "LDA": 0.399}, {"member": "S", "note": "The clean boundary has 0.142 fΩ m² in r²SCAN.", "r²SCAN": 0.517, "PBEsol": 0.486, "LAK": 0.54}, {"member": "Si", "note": "The clean boundary has 0.141 fΩ m² in r²SCAN. From its start at the searched site the grains slid by 1.3 Å, and neighbours' distances changed by up to 1.0 Å. So the boundary has changed its form, and the added resistance includes that. In r²SCAN and PBEsol and LAK this cell or the clean one lacks the second, refined self-consistent run, so their difference is less sure.", "r²SCAN": 0.227, "PBEsol": 0.211, "LAK": 0.248}, {"member": "Ta", "note": "The clean boundary has 0.141 fΩ m² in r²SCAN. In r²SCAN and PBEsol and LAK this cell or the clean one lacks the second, refined self-consistent run, so their difference is less sure.", "r²SCAN": 0.534, "PBEsol": 0.536, "LAK": 0.533}, {"member": "Ti", "note": "The clean boundary has 0.141 fΩ m² in r²SCAN. From its start at the searched site the grains slid by 0.9 Å, and neighbours' distances changed by up to 0.6 Å. So the boundary has changed its form, and the added resistance includes that. In r²SCAN and PBEsol and LAK this cell or the clean one lacks the second, refined self-consistent run, so their difference is less sure.", "r²SCAN": 0.344, "PBEsol": 0.345, "LAK": 0.346}, {"member": "W", "note": "The clean boundary has 0.141 fΩ m² in r²SCAN. In r²SCAN and PBEsol and LAK this cell or the clean one lacks the second, refined self-consistent run, so their difference is less sure.", "r²SCAN": 0.631, "PBEsol": 0.625, "LAK": 0.632}, {"member": "Zn", "note": "The clean boundary has 0.141 fΩ m² in r²SCAN. In r²SCAN and PBEsol and LAK this cell or the clean one lacks the second, refined self-consistent run, so their difference is less sure.", "r²SCAN": -0.014, "PBEsol": -0.015, "LAK": -0.013}], "agreement": {"margin": 0.0043, "PBEsol against r²SCAN": {"on_each_member's_sign": {"agree": 22, "disagree": 0}, "on_each_pair's_order": {"agree": 219, "disagree": 10, "too_close_to_tell": 2}, "mean_difference": 0.00559, "mean_absolute_difference_as_percent_of_the_mean_size": 7.6, "mean_absolute_difference_in_changes_between_members_as_percent_of_their_mean_size": 14.1}, "LAK against r²SCAN": {"on_each_member's_sign": {"agree": 18, "disagree": 0}, "on_each_pair's_order": {"agree": 150, "disagree": 1, "too_close_to_tell": 2}, "mean_difference": 0.00889, "mean_absolute_difference_as_percent_of_the_mean_size": 3.2, "mean_absolute_difference_in_changes_between_members_as_percent_of_their_mean_size": 4.0}, "LDA against r²SCAN": {"on_each_member's_sign": {"agree": 4, "disagree": 0}, "on_each_pair's_order": {"agree": 5, "disagree": 1}, "mean_difference": 0.0823, "mean_absolute_difference_as_percent_of_the_mean_size": 30.0, "mean_absolute_difference_in_changes_between_members_as_percent_of_their_mean_size": 23.8}}}, {"quantity": "the added specific resistance at 7.0 guests per nm², in fΩ m²", "methods_and_checks": [{"for": ["Ag", "Al", "B", "C", "Cl", "F", "H", "Mg", "Mo", "N", "Ni", "O", "P", "S", "Sc", "Si", "Ta", "Ti", "W", "Zn"], "about": "Landauer transmission from plane-wave DFT, in r²SCAN, PBEsol and LAK (the meta-GGA of Lebeda, Aschebrock and Kümmel), across one flat, ordered boundary that r²SCAN relaxed from potentials' proposals. The resistance leaves out the perfect crystals' ballistic one. We found no usable measurement of what a known amount of an impurity adds to a boundary's resistance. On elemental metals' clean boundaries this method missed its lab check, as in earlier studies, since real polycrystals resisted up to several times as much. The guests are an ordered array, relaxed from the lowest site that a dilute search found."}, {"for": ["Co", "Mn", "Ru"], "about": "The resistance leaves out the perfect crystals' ballistic one. We found no usable measurement of what a known amount of an impurity adds to a boundary's resistance. On elemental metals' clean boundaries this method missed its lab check, as in earlier studies, since real polycrystals resisted up to several times as much. The guests are an ordered array, relaxed from the lowest site that a dilute search found."}], "members": [{"member": "Ag", "note": "The clean boundary has 0.142 fΩ m² in r²SCAN.", "r²SCAN": 0.105, "PBEsol": 0.098, "LAK": 0.117}, {"member": "Al", "note": "The clean boundary has 0.141 fΩ m² in r²SCAN. In r²SCAN and PBEsol and LAK this cell or the clean one lacks the second, refined self-consistent run, so their difference is less sure.", "r²SCAN": 0.064, "PBEsol": 0.053, "LAK": 0.08}, {"member": "B", "note": "The clean boundary has 0.141 fΩ m² in r²SCAN. In r²SCAN and PBEsol and LAK this cell or the clean one lacks the second, refined self-consistent run, so their difference is less sure.", "r²SCAN": 0.276, "PBEsol": 0.275, "LAK": 0.292}, {"member": "C", "note": "The clean boundary has 0.142 fΩ m² in r²SCAN.", "r²SCAN": 0.495, "PBEsol": 0.489, "LAK": 0.518}, {"member": "Cl", "note": "The clean boundary has 0.141 fΩ m² in r²SCAN. From its start at the searched site the grains slid by 0.0 Å, and neighbours' distances changed by up to 1.8 Å. So the boundary has changed its form, and the added resistance includes that. The guests push the grains 1.7 Å further apart, so they may have parted them, and no method here has dispersion. In r²SCAN and PBEsol and LAK this cell or the clean one lacks the second, refined self-consistent run, so their difference is less sure.", "r²SCAN": 4.88, "PBEsol": 3.86, "LAK": 5.75}, {"member": "Co", "note": "The clean boundary has 0.142 fΩ m² in r²SCAN. In r²SCAN the guest hardly binds to this boundary, if at all, so it wouldn't gather there. Its site lies 1.6 Å from the plane. The methods differ by more than twofold on what the guest adds, so its size is unsettled. What a magnetic guest adds has differed up to tenfold between our functionals, and the main one needn't be the best. Outside MoSi2, our only test of such guests is that leaving out the refined run moved six by about 1% of the clean boundary's resistance, or less.", "r²SCAN": 0.13, "PBEsol": 0.484, "LDA": 0.422}, {"member": "F", "note": "The clean boundary has 0.142 fΩ m² in r²SCAN. From its start at the searched site the grains slid by 0.8 Å, and neighbours' distances changed by up to 1.1 Å. So the boundary has changed its form, and the added resistance includes that.", "r²SCAN": 1.28, "PBEsol": 1.2, "LAK": 1.32}, {"member": "H", "note": "The clean boundary has 0.142 fΩ m² in r²SCAN.", "r²SCAN": 0.151, "PBEsol": 0.135, "LAK": 0.163}, {"member": "Mg", "note": "The clean boundary has 0.141 fΩ m² in r²SCAN. In r²SCAN and PBEsol and LAK this cell or the clean one lacks the second, refined self-consistent run, so their difference is less sure.", "r²SCAN": 0.091, "PBEsol": 0.088, "LAK": 0.083}, {"member": "Mn", "r²SCAN": 0.158, "PBEsol": 0.21, "LDA": 0.225}, {"member": "Mo", "note": "The clean boundary has 0.141 fΩ m² in r²SCAN. In r²SCAN and PBEsol and LAK this cell or the clean one lacks the second, refined self-consistent run, so their difference is less sure.", "r²SCAN": 0.901, "PBEsol": 0.893, "LAK": 0.916}, {"member": "N", "note": "The clean boundary has 0.142 fΩ m² in r²SCAN.", "r²SCAN": 1.26, "PBEsol": 1.17, "LAK": 1.36}, {"member": "Ni", "note": "The clean boundary has 0.142 fΩ m² in r²SCAN. In r²SCAN the guest hardly binds to this boundary, if at all, so it wouldn't gather there. Its site lies 3.4 Å from the plane, inside a grain.", "r²SCAN": 0.111, "PBEsol": 0.109, "LAK": 0.114}, {"member": "O", "note": "The clean boundary has 0.142 fΩ m² in r²SCAN.", "r²SCAN": 1.11, "PBEsol": 1.01, "LAK": 1.16}, {"member": "P", "note": "The clean boundary has 0.141 fΩ m² in r²SCAN. From its start at the searched site the grains slid by 0.8 Å, and neighbours' distances changed by up to 0.5 Å. So the boundary has changed its form, and the added resistance includes that. In r²SCAN and PBEsol and LAK this cell or the clean one lacks the second, refined self-consistent run, so their difference is less sure.", "r²SCAN": 0.681, "PBEsol": 0.623, "LAK": 0.753}, {"member": "Ru", "r²SCAN": 0.489, "PBEsol": 0.542, "LDA": 0.62}, {"member": "S", "note": "The clean boundary has 0.142 fΩ m² in r²SCAN. From its start at the searched site the grains slid by 0.9 Å, and neighbours' distances changed by up to 1.1 Å. So the boundary has changed its form, and the added resistance includes that.", "r²SCAN": 0.732, "PBEsol": 0.633, "LAK": 0.831}, {"member": "Sc", "note": "The clean boundary has 0.141 fΩ m² in r²SCAN. From its start at the searched site the grains slid by 0.8 Å, and neighbours' distances changed by up to 0.4 Å. So the boundary has changed its form, and the added resistance includes that. In r²SCAN and PBEsol and LAK this cell or the clean one lacks the second, refined self-consistent run, so their difference is less sure.", "r²SCAN": 0.369, "PBEsol": 0.361, "LAK": 0.39}, {"member": "Si", "note": "The clean boundary has 0.141 fΩ m² in r²SCAN. From its start at the searched site the grains slid by 0.4 Å, and neighbours' distances changed by up to 0.4 Å. So the boundary has changed its form, and the added resistance includes that. In r²SCAN and PBEsol and LAK this cell or the clean one lacks the second, refined self-consistent run, so their difference is less sure.", "r²SCAN": 0.248, "PBEsol": 0.231, "LAK": 0.27}, {"member": "Ta", "note": "The clean boundary has 0.141 fΩ m² in r²SCAN. In r²SCAN and PBEsol and LAK this cell or the clean one lacks the second, refined self-consistent run, so their difference is less sure.", "r²SCAN": 0.824, "PBEsol": 0.805, "LAK": 0.83}, {"member": "Ti", "note": "The clean boundary has 0.141 fΩ m² in r²SCAN. From its start at the searched site the grains slid by 0.9 Å, and neighbours' distances changed by up to 0.5 Å. So the boundary has changed its form, and the added resistance includes that. In r²SCAN and PBEsol and LAK this cell or the clean one lacks the second, refined self-consistent run, so their difference is less sure. An atom moved by 0.3 Å in the last relaxation, so this form differs from the bicrystal's.", "r²SCAN": 0.59, "PBEsol": 0.6, "LAK": 0.607}, {"member": "W", "note": "The clean boundary has 0.141 fΩ m² in r²SCAN. In r²SCAN and PBEsol and LAK this cell or the clean one lacks the second, refined self-consistent run, so their difference is less sure.", "r²SCAN": 0.957, "PBEsol": 0.926, "LAK": 0.99}, {"member": "Zn", "note": "The clean boundary has 0.141 fΩ m² in r²SCAN. In r²SCAN and PBEsol and LAK this cell or the clean one lacks the second, refined self-consistent run, so their difference is less sure.", "r²SCAN": -0.003, "PBEsol": -0.005, "LAK": 0.001}], "agreement": {"margin": 0.0043, "PBEsol against r²SCAN": {"on_each_member's_sign": {"agree": 22, "disagree": 0, "too_close_to_tell": 1}, "on_each_pair's_order": {"agree": 247, "disagree": 6}, "mean_difference": -0.0482, "mean_absolute_difference_as_percent_of_the_mean_size": 12.9, "mean_absolute_difference_in_changes_between_members_as_percent_of_their_mean_size": 19.4}, "LAK against r²SCAN": {"on_each_member's_sign": {"agree": 19, "disagree": 0, "too_close_to_tell": 1}, "on_each_pair's_order": {"agree": 186, "disagree": 1, "too_close_to_tell": 3}, "mean_difference": 0.0712, "mean_absolute_difference_as_percent_of_the_mean_size": 9.5, "mean_absolute_difference_in_changes_between_members_as_percent_of_their_mean_size": 12.8}, "LDA against r²SCAN": {"on_each_member's_sign": {"agree": 3, "disagree": 0}, "on_each_pair's_order": {"agree": 2, "disagree": 1}, "mean_difference": 0.163, "mean_absolute_difference_as_percent_of_the_mean_size": 63.1, "mean_absolute_difference_in_changes_between_members_as_percent_of_their_mean_size": 62.7}}}]}